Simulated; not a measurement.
{"formula": "Pd14AgAl", "space_group": "Amm2", "property": "electric field gradients and quadrupole couplings", "method": {"name": "r²SCAN", "program": "our DFT code", "known_error": "In our tests on 74 crystals, none a known magnet or with a U, 83 quadrupole couplings lay typically 10% from the measured ones, but small ones can be far off, and in four salts with nearly degenerate d orbitals Fe's Mössbauer splittings were mostly 1.6 to 3 times too large."}, "notes": ["The gradients are for atoms at rest. Vzz is the tensor's principal value of largest size. A coupling is the size of eQVzz/h, for the isotope's tabulated quadrupole moment Q (Stone, IAEA, INDC(NDS)-0833, 2021). A site's number counts its element's sites in the structure's order.", "The gradients are those of the magnetic state, whose order, uneven filling of the orbitals or slight distortion can give a site a gradient or an asymmetry that the structure's symmetry forbids. Where it makes a site's atoms differ, the largest is given. An NQR line leaves out the hyperfine field of that order, which would split it."], "caution": "Some of these results are doubtful; see the notes after them.", "structure": {"cell": {"a": 9.049, "b": 5.555, "c": 9.538}, "sites": [["Pd", "2a", 0, 0, 0], ["Pd", "2a", 0, 0, 0.4997], ["Pd", "4c", 0.2473, 0, 0.6669], ["Pd", "4c", 0.2556, 0, 0.1689], ["Pd", "4d", 0, 0.2489, 0.2502], ["Pd", "4e", 0.5, 0.2478, 0.5849], ["Pd", "8f", 0.2542, 0.2461, 0.4165], ["Ag", "2b", 0.5, 0, 0.8336], ["Al", "2b", 0.5, 0, 0.336]], "relaxed_in": "r²SCAN", "starting_structure": "a calculated one from the Alexandria database"}, "values": {"sites": {"Pd1": {"Vzz_1e21_V_per_m2": 0.63, "asymmetry": 0.9, "isotope": "105Pd", "quadrupole_coupling_size_MHz": 10.0, "highest_NQR_line_MHz": 2.7}, "Pd2": {"Vzz_1e21_V_per_m2": -1.55, "asymmetry": 0.42, "isotope": "105Pd", "quadrupole_coupling_size_MHz": 24.8, "highest_NQR_line_MHz": 7.2}, "Pd3": {"Vzz_1e21_V_per_m2": -1.74, "asymmetry": 0.22, "isotope": "105Pd", "quadrupole_coupling_size_MHz": 27.7, "highest_NQR_line_MHz": 8.23}, "Pd4": {"Vzz_1e21_V_per_m2": -1.05, "asymmetry": 0.62, "isotope": "105Pd", "quadrupole_coupling_size_MHz": 16.7, "highest_NQR_line_MHz": 4.72}, "Pd5": {"Vzz_1e21_V_per_m2": -1.03, "asymmetry": 0.49, "isotope": "105Pd", "quadrupole_coupling_size_MHz": 16.4, "highest_NQR_line_MHz": 4.71}, "Pd6": {"Vzz_1e21_V_per_m2": 2.88, "asymmetry": 0.52, "isotope": "105Pd", "quadrupole_coupling_size_MHz": 46.0, "highest_NQR_line_MHz": 13.2}, "Pd7": {"Vzz_1e21_V_per_m2": -1.32, "asymmetry": 0.7, "isotope": "105Pd", "quadrupole_coupling_size_MHz": 21.0, "highest_NQR_line_MHz": 5.84}, "Ag": {"Vzz_1e21_V_per_m2": 4.7, "asymmetry": 0.07}, "Al": {"Vzz_1e21_V_per_m2": 0.82, "asymmetry": 0.97, "isotope": "27Al", "quadrupole_coupling_size_MHz": 2.89, "highest_NQR_line_MHz": 0.768}}}, "ground_state": {"method": "r²SCAN", "program": "our DFT code", "energy_above_hull_meV_per_atom": 42, "magnetic_order": "ferromagnetic", "kind_of_order_is_decided_in_this_method": false}, "notes_on_the_results": {"notes": ["By Löwdin's projections, Al's p orbital along the axis of Vzz holds 0.70 electrons, and the two across it 0.72 each on average. These counts move charge from anions to cations, so they compare only between sites with like neighbours, and to about 0.03 electron. In our tests an imbalance of under 0.2 electron followed the gradient poorly.", "The gradient at Pd1, Pd2, Pd3, Pd4, Pd5, Pd6 and Pd7 is what is left of large parts that cancel. In our repeats of gradients over 0.3 × 10²¹ V/m² that passed our other checks, our DFT code's and VASP's sizes differed by over a quarter at 3 of 36 sites of Pd and 12 of 55 of Pt.", "At Pd1, Pd2, Pd3, Pd4, Pd5, Pd6, Pd7 and Ag, a coarser mesh of k-points may change the gradient by up to a quarter, or by 0.04 × 10²¹ V/m² where it is small.", "Where the asymmetry is near 1, Vzz's sign and axis say little.", "The remaining notes are on the crystal's structure and ground state.", "The magnetic order is undecided, since the lowest states are too close to rank with confidence. DFT often gives a metal weak moments that the real one lacks, so this one's may not be real."]}, "run_times": {"this_property": ["Our DFT code, r²SCAN single point with electric field gradients, 2 runs (16 atoms, spin-polarised): 1.9 min (360 k-points) and 6.0 min (864 k-points) on 16 vCPUs (Intel Xeon).", "Our DFT code, r²SCAN single point (16 atoms, 960 k-points, spin-polarised): 8.5 min on 16 vCPUs (Intel Xeon).", "Together these used 4.4 vCPU-hours."]}}